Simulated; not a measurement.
{"molecule": "Ga(tBu)", "what": "The cross section and rate for the ionisation of (tert-butyl)gallium by electrons, with its polarisability, in the gas", "formula": "C4H9Ga", "ligands": {"tBu": "tert-butyl"}, "about": "Each species is calculated as one molecule in vacuum, in its lowest form found. Molecules are chosen to fill series, and some have never been made.", "series": ["The ions of M(tBu), in the gas", "The ions of GaX, in the gas", "The ions of GaMeₙ(tBu), in the gas", "The ions of Ga(tBu)ₙ, in the gas"], "method": {"structure": "The lowest form found of the neutral, a singlet, from starts that the learned potential OrbMol-v2 proposed. It was relaxed in ωB97X-D3(BJ), in PySCF.", "cross_section": "The binary-encounter-Bethe (BEB) model of Kim and Rudd (Phys. Rev. A 50, 3954), a formula with no fitted constant, on the binding and kinetic energies of Hartree–Fock orbitals from PySCF 2.15.1. Those are in def2-TZVP. The level with the largest share (98%) of the orbital that ωB97X-D3(BJ)'s ion lacks is moved to ωB97M-V's vertical ionisation energy, as is any that lies above that, and the others keep Hartree–Fock's energies, which are often too deep. The rates depend strongly on those levels, so they're rougher than the peak. It's the total over all the ions that a collision gives, but leaves out excitation followed by autoionisation. Orbitals of like energies are listed together. Atoms beyond Ne have that basis uncontracted, and SBKJC core potentials, after Huo and Kim (Chem. Phys. Lett. 319, 576). Ionisation from those cores is left out.", "on_G₀W₀'s_levels": "The same sum, on ωB97X-D3(BJ)'s orbitals in that basis, with their binding energies from PySCF's G₀W₀ (density-fitted, by analytic continuation), and with no level moved. Each estimates a band of the photoelectron spectrum, without spin–orbit coupling, though beyond about 20 eV a real band often breaks up into satellites. Levels that DFT puts deeper than 40 eV only keep DFT's energies, and are marked so. A level's make-up is Löwdin's, in the free atoms' orbitals.", "dipole_and_polarisability": "ωB97M-V without its VV10 term, in PySCF, with all electrons in x2c-TZVPPall and diffuse functions. The polarisability is the electronic part alone, from the dipole in small static fields."}, "checks_against_measurements": ["On 13 measured peak cross sections of main-group molecules (etchants, CO2 and halides of Si, Ga, Ge and Sn), BEB on Hartree–Fock's levels is off by a mean of 1.54 Å² (20.6%), and it misses the limits that were set beforehand (20% in values, 50% in their differences, and 85% of those with the right sign). Its mean signed error is -9.8%, and its largest is 3.71 Å². Its differences between related molecules are 38% off, and 10 of the 11 that are clearly not zero have the right sign. On those 13, BEB on G₀W₀'s levels is off by 22.7%, and misses the limits too. On 7 more (alcohols, oxides of nitrogen and C2H2), which are too few to judge, the two are off by 12.5% and 20.6%, or 16.1% and 19.5% with a rough value for SiMe4.", "The rates, and the cross sections away from the peak, aren't checked.", "On 240 measured photoelectron bands up to 20 eV, of 50 small closed-shell molecules with no metal (matched in order), G₀W₀ is off by a mean of 0.24 eV (1.6%) and at most 1.0 eV, which passes the limit of 3% that was set beforehand. On 58 measured first bands of closed shells, many with heavy atoms, G₀W₀ is off by a mean of 0.15 eV (1.3%) and at most 0.5 eV, which passes the limit of 3% that was set beforehand. Radicals' aren't checked.", "On 16 measured polarisabilities (of hydrides, halides, three metallocenes and OsO4), ωB97M-V is off by a mean of 0.31 Å³ (3.6%), which passes the limit of 6% that was set beforehand, as do its trends. It had no case like this one, so this counts as unchecked."], "vertical_ionisation_energy_eV": {"ωB97M-V": 7.17, "PBE0-D3(BJ)": 7.03, "r²SCAN-D4": 7.01, "B2GP-PLYP-D3(BJ)": 7.13, "CCSD(T)": 7.26}, "Hartree–Fock_orbitals_[binding_eV,kinetic_eV,electrons]": [[7.3, 26.6, 2, "moved to the ionisation energy"], [11.9, 24.8, 2], [12.5, 34.4, 4], [13.9, 28.1, 2], [14.5, 26.6, 4], [16.0, 25.7, 4], [16.9, 23.0, 2], [20.0, 35.6, 2], [25.1, 34.8, 4], [29.0, 44.8, 2], [31.3, 350.0, 10], [122.5, 166.7, 6], [178.6, 88.7, 2], [305.1, 435.9, 8]], "BEB_cross_section_Å²": {"8 eV": 0.275, "10 eV": 0.937, "12 eV": 1.51, "15 eV": 2.94, "20 eV": 6.07, "30 eV": 10.5, "50 eV": 13.9, "70 eV": 14.5, "100 eV": 14.0, "200 eV": 11.0, "500 eV": 6.57, "1000 eV": 4.05}, "its_peak": {"eV": 70, "Å²": 14.5}, "BEB_rate_coefficient_for_Maxwellian_electrons_m³_per_s": {"kT = 2 eV": {"value": 1e-15, "with_the_methods'_highest_and_lowest_ionisation_energies": [9.5e-16, 1.1e-15]}, "kT = 3 eV": {"value": 5.2e-15, "with_the_methods'_highest_and_lowest_ionisation_energies": [5e-15, 5.6e-15]}, "kT = 5 eV": {"value": 2.5e-14, "with_the_methods'_highest_and_lowest_ionisation_energies": [2.5e-14, 2.6e-14]}, "kT = 10 eV": {"value": 1.1e-13, "with_the_methods'_highest_and_lowest_ionisation_energies": [1.1e-13, 1.1e-13]}}, "on_G₀W₀'s_levels": {"G₀W₀_levels_[binding_eV,kinetic_eV,electrons,make-up]": [[7.3, 30.5, 2, "36% C 2p, 30% Ga 4p"], [11.6, 25.0, 2, "60% Ga 4s, 24% C 2p"], [11.7, 35.1, 4, "75% C 2p, 22% H 1s"], [13.1, 28.8, 2, "56% C 2p, 42% H 1s"], [13.6, 27.3, 4, "61% C 2p, 37% H 1s"], [14.9, 26.4, 4, "67% C 2p, 28% H 1s"], [15.6, 23.5, 2, "67% C 2p, 21% H 1s"], [17.8, 37.5, 2, "40% C 2p, 28% C 2s"], [22.2, 37.1, 4, "48% C 2s, 34% H 1s"], [25.2, 79.3, 2, "56% C 2s"], [25.2, 306.2, 2, "84% Ga 3d"], [25.8, 354.0, 8, "100% Ga 3d"], [104.7, 165.6, 6, "100% Ga 3p", "DFT's"], [155.5, 87.9, 2, "100% Ga 3s", "DFT's"], [279.1, 435.5, 8, "99% C 1s", "DFT's"]], "BEB_cross_section_Å²": {"8 eV": 0.213, "10 eV": 0.805, "12 eV": 1.41, "15 eV": 3.18, "20 eV": 6.79, "30 eV": 11.6, "50 eV": 15.3, "70 eV": 15.9, "100 eV": 15.3, "200 eV": 12.0, "500 eV": 7.19, "1000 eV": 4.44}, "its_peak": {"eV": 69, "Å²": 15.9}, "BEB_rate_coefficient_for_Maxwellian_electrons_m³_per_s": {"kT = 2 eV": 9.4e-16, "kT = 3 eV": 5.3e-15, "kT = 5 eV": 2.7e-14, "kT = 10 eV": 1.2e-13}, "agreement": "Its first level, at 7.27 eV, is 1% above ωB97M-V's vertical ionisation energy. Its peak is 9% above that on Hartree–Fock's levels, and its rate at kT = 3 eV is 1% above theirs."}, "in_ωB97M-V": {"dipole_moment_D": 0.29, "mean_polarisability_Å³": 13.9}, "atoms_in_ωB97X-D3(BJ)_Å": "Ga 0.000 0.000 0.000; C -2.273 1.716 -0.643; C -1.959 0.524 0.266; C -2.831 -0.680 -0.104; C -2.161 0.902 1.737; H -2.115 1.474 -1.710; H -3.328 2.041 -0.541; H -1.643 2.592 -0.408; H -2.608 -1.560 0.526; H -3.909 -0.458 0.024; H -2.688 -0.985 -1.156; H -1.921 0.064 2.416; H -1.529 1.758 2.034; H -3.211 1.192 1.944", "run_times": ["ωB97X-D3(BJ) relaxations of a neutral species, with its vibrations, and its single points in four functionals and with spin–orbit coupling, and its ions at that structure, its Hartree–Fock orbitals and its dipole in small fields, in PySCF (14 atoms): 492 s on 4 vCPUs (AMD EPYC).", "ωB97X-D3(BJ) single points of a neutral and its cation, with the neutral's Hartree–Fock orbitals and G0W0 levels, in PySCF (14 atoms): 109 s on 4 vCPUs (AMD EPYC)."]}